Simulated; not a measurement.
{"material": "amorphous Zr₅₉Si₃₁La₁₀ oxide", "family": "amorphous high-κ oxides", "design": {"base": "Zr", "second": "La", "second_percent": 10, "third": "Si", "third_percent": 31, "fourth": null, "fourth_percent": 0, "nitrogen": 0}, "nominal_atomic_percent": {"La": 3.39, "O": 66.1, "Si": 10.51, "Zr": 20.0}, "method": "One cell of this glass, which learned potentials quenched from the melt and DFT then relaxed. One cell's values scatter about the glass's. Springs kept the hot anions from pairing. So fast a quench leaves more disorder than a real glass has, and the composition may really crystallise or unmix. VASP then calculated the cells in r²SCAN+rVV10 at one k-point, without spin. A cell counts as relaxed if no force is over 0.15 eV/Å. A learned potential proposes how the ions follow a strain or a field, and directions in which it slides are pinned. That can leave one cell's modulus a fifth too high. The moduli are Voigt's averages, an upper bound. Neighbours are counted within 1.32 times the cation's usual distance to its three nearest anions, and their means are over the cations. The mean bond length averages each kind of bond's median. The formation energy is from the elements' crystals and molecules, whose runs had their own cutoff and k-meshes, with no correction. The electrons' responses are plain r²SCAN's. The spectrum is of independent electrons on a finer mesh, with the empty bands raised by HSE06's shift. Tauc's line is fitted where α is 30,000 to 200,000 per cm, and no gap is given where it ends well below the cells' lowest transitions. The index is at 633 nm, from ε∞ in a finite field, with that spectrum's dispersion.", "check_against_measurements": {"summary": "Against measurements on dense films and bulk glasses of oxides and oxynitrides, this method's mean error, and its root-mean-square error in a change, were: density 1% low and 5% (45 cases); Young's modulus 18% low and 21% (29 cases); index 1% high and 3% (34 cases); dielectric constant κ 3% low and 37% (76 cases); Tauc gap 13% low and 23% (31 cases, and 1 with no value). Over amorphous materials of all sorts, they were 1% high and 2% for 50 bond lengths, and 1% high and 13% for 53 coordination numbers. No formation energy or thermal conductivity was compared.", "properties": {"density": {"bar": "met", "least_change_taken_as_resolved": "12%"}, "Young's modulus": {"bar": "missed, with an error in a change of 21% (23% among films), against a bar of 11% and 64% for predicting no change", "least_change_taken_as_resolved": "26%"}, "refractive index": {"bar": "missed, with an error in a change of 4.1% among films, against a bar of 3.5% and 19% for predicting no change", "least_change_taken_as_resolved": "7%"}, "dielectric constant κ": {"bar": "missed, with an error in a change of 37% (45% among films), against a bar of 15% and 90% for predicting no change", "least_change_taken_as_resolved": "57%"}, "Tauc gap": {"bar": "missed, with an error in a change of 23%, against a bar of 9% and 39% for predicting no change", "least_change_taken_as_resolved": "26%"}, "mean bond length": {"bar": "missed, with an error in a change of 2.7% among films, against a bar of 2% and 22% for predicting no change", "least_change_taken_as_resolved": "4%"}, "mean coordination number": {"bar": "missed, with an error in a change of 13% (15% among films), against a bar of 10% and 69% for predicting no change", "least_change_taken_as_resolved": "17%"}}}, "known_limit": "In the comparison with measurements, five of nine films with much La or Zr had a calculated κ of 1.6 to 1.8 times the measured one, though two of LaLuO₃ had a third too little. So a rise in κ that comes from adding either may not be real.", "atoms_in_the_cell": {"La": 4, "O": 66, "Si": 10, "Zr": 20}, "density_g_per_cm3": 4.782, "youngs_modulus_gpa": 116.848, "mean_coordination": 5.853, "mean_bond_length_angstrom": 2.095, "formation_energy_ev_per_atom": -3.479, "bulk_modulus_gpa": 96.682, "shear_modulus_gpa": 44.991, "failures": [], "structure_from_the_learned_potential": {"cubic_cell_side_angstrom": 10.901, "positions_angstrom": {"La": [[7.462, 2.756, 1.118], [2.749, 8.098, 5.513], [4.375, 3.003, 6.515], [9.529, 6.672, 2.427]], "O": [[9.732, 10.321, 7.701], [5.233, 7.116, 9.586], [0.825, 1.584, 3.572], [9.634, 7.778, 8.29], [9.837, 9.84, 10.078], [6.089, 4.259, 10.863], [10.56, 3.02, 1.381], [3.764, 9.874, 10.143], [2.995, 5.06, 10.643], [1.424, 9.859, 4.201], [6.961, 7.986, 0.626], [2.126, 2.095, 1.288], [0.012, 5.728, 4.153], [5.086, 7.381, 4.557], [4.56, 8.449, 7.277], [6.509, 0.455, 5.281], [3.887, 10.105, 5.343], [3.41, 6.252, 7.744], [1.592, 4.056, 2.796], [0.47, 1.838, 10.065], [9.826, 0.22, 5.368], [5.259, 8.931, 2.325], [2.536, 1.446, 6.473], [0.969, 6.596, 1.484], [7.092, 5.062, 4.527], [8.288, 0.052, 3.283], [9.214, 6.513, 10.881], [9.218, 4.248, 7.654], [8.98, 3.111, 10.203], [9.99, 8.57, 4.302], [8.447, 0.307, 0.569], [9.018, 6.544, 5.923], [6.998, 1.626, 9.592], [6.614, 10.045, 8.507], [9.2, 3.474, 5.062], [9.367, 9.146, 1.788], [1.503, 10.657, 8.911], [7.455, 8.773, 6.141], [3.24, 1.529, 9.833], [7.649, 5.377, 9.133], [5.349, 3.466, 8.541], [2.686, 6.054, 3.821], [7.196, 2.535, 3.785], [0.419, 5.738, 7.61], [7.269, 7.665, 3.308], [0.106, 0.161, 1.484], [6.817, 3.265, 6.369], [2.669, 3.515, 8.342], [5.122, 6.38, 1.992], [8.417, 1.45, 7.576], [1.229, 7.176, 9.722], [6.039, 0.666, 2.581], [6.1, 10.245, 0.164], [4.89, 0.803, 7.583], [1.477, 4.245, 5.528], [0.787, 8.626, 6.841], [3.146, 7.521, 0.774], [3.875, 1.962, 4.116], [7.974, 4.994, 1.665], [0.263, 4.498, 9.965], [0.014, 1.897, 7.156], [1.139, 9.152, 0.224], [5.188, 1.869, 0.372], [5.958, 6.243, 7.102], [4.117, 3.773, 1.718], [3.245, 10.857, 1.761]], "Si": [[7.608, 3.615, 4.98], [9.749, 0.86, 6.839], [0.966, 2.591, 2.3], [10.55, 3.129, 10.608], [1.469, 5.018, 4.125], [1.564, 7.606, 0.395], [9.816, 10.292, 0.718], [5.65, 7.518, 3.042], [7.026, 0.904, 3.866], [4.847, 7.007, 7.999]], "Zr": [[0.409, 8.96, 8.807], [1.654, 1.683, 8.285], [9.531, 8.542, 6.271], [5.641, 10.11, 6.591], [7.189, 9.737, 1.79], [6.957, 6.835, 5.492], [3.211, 5.537, 1.793], [10.453, 10.374, 3.589], [5.1, 0.495, 9.622], [9.637, 5.872, 9.031], [4.882, 8.507, 0.196], [10.341, 4.801, 6.043], [4.147, 1.69, 2.134], [4.302, 3.509, 10.3], [7.491, 3.357, 8.413], [2.516, 0.596, 4.72], [7.173, 6.006, 0.119], [8.194, 0.049, 9.18], [2.023, 0.197, 0.187], [1.95, 5.336, 8.815]]}}, "structure_relaxed_by_dft": {"cubic_cell_side_angstrom": 10.888, "positions_angstrom": {"La": [[7.467, 2.721, 1.109], [2.719, 8.074, 5.499], [4.337, 2.985, 6.469], [9.521, 6.664, 2.438]], "O": [[9.725, 10.318, 7.673], [5.209, 7.104, 9.569], [0.859, 1.601, 3.534], [9.603, 7.768, 8.299], [9.836, 9.826, 10.054], [6.086, 4.216, 10.836], [10.554, 3.013, 1.356], [3.746, 9.934, 10.324], [2.988, 5.056, 10.625], [1.401, 9.826, 4.217], [6.969, 7.959, 0.637], [2.164, 2.17, 1.228], [0.027, 5.739, 4.176], [5.069, 7.374, 4.544], [4.529, 8.432, 7.278], [6.5, 0.459, 5.275], [3.91, 10.058, 5.289], [3.383, 6.227, 7.724], [1.593, 4.076, 2.783], [0.496, 1.8, 10.04], [9.816, 0.305, 5.342], [5.254, 8.943, 2.306], [2.498, 1.385, 6.38], [0.969, 6.602, 1.501], [7.033, 5.059, 4.5], [8.283, 0.052, 3.282], [9.198, 6.498, 10.887], [9.187, 4.244, 7.641], [8.973, 3.076, 10.163], [9.952, 8.58, 4.309], [8.471, 0.321, 0.57], [8.997, 6.516, 5.919], [6.976, 1.609, 9.591], [6.593, 10.038, 8.468], [9.175, 3.499, 5.025], [9.376, 9.145, 1.781], [1.544, 10.603, 8.914], [7.432, 8.75, 6.137], [3.237, 1.525, 9.798], [7.621, 5.362, 9.136], [5.319, 3.409, 8.534], [2.694, 6.069, 3.817], [7.177, 2.533, 3.766], [0.398, 5.741, 7.61], [7.267, 7.668, 3.312], [0.129, 0.194, 1.479], [6.8, 3.259, 6.353], [2.643, 3.485, 8.318], [5.14, 6.398, 1.955], [8.395, 1.452, 7.583], [1.24, 7.17, 9.721], [6.047, 0.661, 2.554], [6.165, 10.208, 0.1], [4.829, 0.77, 7.562], [1.515, 4.247, 5.531], [0.775, 8.589, 6.838], [3.15, 7.52, 0.773], [3.958, 2.012, 4.155], [7.972, 4.964, 1.678], [0.251, 4.477, 9.94], [0.004, 1.935, 7.178], [1.132, 9.157, 0.265], [5.153, 1.841, 0.382], [5.931, 6.21, 7.092], [4.139, 3.805, 1.735], [3.105, 0.074, 2.036]], "Si": [[7.576, 3.62, 4.957], [9.735, 0.887, 6.834], [0.988, 2.607, 2.265], [10.544, 3.09, 10.567], [1.483, 5.024, 4.124], [1.563, 7.611, 0.407], [9.844, 10.286, 0.707], [5.65, 7.527, 3.035], [7.015, 0.902, 3.857], [4.819, 6.982, 7.984]], "Zr": [[0.416, 8.939, 8.803], [1.686, 1.62, 8.227], [9.511, 8.505, 6.281], [5.629, 10.076, 6.563], [7.209, 9.735, 1.762], [6.94, 6.817, 5.49], [3.211, 5.553, 1.782], [10.429, 10.384, 3.595], [5.101, 0.508, 9.595], [9.601, 5.857, 9.034], [4.909, 8.477, 0.207], [10.341, 4.769, 6.052], [4.173, 1.752, 2.178], [4.271, 3.482, 10.283], [7.46, 3.343, 8.403], [2.571, 0.544, 4.592], [7.153, 5.969, 0.152], [8.177, 0.028, 9.173], [2.048, 0.222, 0.235], [1.93, 5.305, 8.802]]}}, "run_times": ["melt and quench on the learned potential PET-MAD-S 1.6 (with VASP's single points, to correct its pressure), 6 runs (98 to 103 atoms): 5,881 to 10,558 s each on 4 vCPUs (AMD EPYC).", "r²SCAN+rVV10 relaxation in VASP, 6 runs (98 to 103 atoms): 426 to 1,078 s each on 16 vCPUs (AMD EPYC).", "r²SCAN response to a field in VASP, 4 runs (98 to 103 atoms): 1,697 to 3,085 s each on 16 vCPUs (AMD EPYC).", "r²SCAN+rVV10 force constants in VASP, 4 runs (98 to 103 atoms): 647 to 1,164 s each on 16 vCPUs (AMD EPYC).", "r²SCAN+rVV10 elastic constants in VASP, 6 runs (98 to 103 atoms): 601 to 1,430 s each on 16 vCPUs (AMD EPYC, Intel Xeon).", "HSE06 levels in VASP, 4 runs (98 to 103 atoms): 223 to 343 s each on 16 vCPUs (AMD EPYC).", "r²SCAN optical spectrum in VASP, 4 runs (98 to 103 atoms): 633 to 920 s each on 16 vCPUs (AMD EPYC, Intel Xeon)."]}